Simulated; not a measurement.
{"formula": "BaCd", "space_group": "Pm-3m", "property": "relaxed structure and formation energy", "method": {"name": "r²SCAN", "program": "dft", "known_error": "On alloys and other crystals with few anions or none in our tests, it missed measured formation enthalpies by 0.05 eV per atom and volumes by 1.5% on average. Its competing phases and elements may have used one too. Put on one zero, their energies agreed within 0.13 meV per atom in nine of ten, but about one magnetic run in fifty ended in another state."}, "notes": ["A learned potential took the relaxation's first steps, and DFT finished it. No distortion of lower symmetry was looked for, except any that an order of spins or orbitals brings, so the crystal may be unstable against one.", "The hull is built from a list of measured and predicted phases of these elements, in the same method. Most of those were relaxed by a learned potential and then loosely by DFT, which in a few left the potential's cell as it was.", "The states at the Fermi level are averaged over about 0.1 eV.", "The formation energy is relative to bcc Ba and hcp Cd.", "Our list of phases has no other structure of this formula, so none was compared."], "values": {"formation_energy_eV_per_atom": -0.346, "energy_above_hull_meV_per_atom": 0, "cohesive_energy_eV_per_atom": 1.9, "band_gap_eV": 0.0, "states_at_fermi_level_per_eV_per_atom": 0.71, "unenhanced_sommerfeld_coefficient_mJ_per_K2_per_mol_of_atoms": 1.67, "density_g_per_cm3": 5.45, "volume_Å3_per_atom": 38.07, "magnetic_order": "none", "dimensions_of_bonding": 3, "is_polar": false, "nearest_neighbours_Å": {"Ba–Cd": 3.67}, "neighbours": {"Ba": "8 Cd at 3.67 Å and 6 Ba at 4.24 Å", "Cd": "8 Ba at 3.67 Å [cube]"}, "lowest_mixture_of_other_formulas": [{"formula": "Ba5Cd3", "space_group": "P4/mmm", "share_of_atoms": 0.571, "formation_energy_eV_per_atom": -0.281, "structure_is_from": "Alexandria"}, {"formula": "BaCd2", "space_group": "Imma", "share_of_atoms": 0.429, "formation_energy_eV_per_atom": -0.377, "structure_is_from": "the Materials Project"}], "energy_above_that_mixture_meV_per_atom": -24}, "structure": {"cell": {"a": 4.238}, "sites": [["Ba", "1a", 0, 0, 0], ["Cd", "1b", 0.5, 0.5, 0.5]], "relaxed_in": "r²SCAN", "before_relaxation": {"source": "a calculated one from the Materials Project", "space_group": "Pm-3m", "cell": {"a": 4.252}, "sites": [["Ba", "1a", 0, 0, 0], ["Cd", "1b", 0.5, 0.5, 0.5]]}}, "notes_on_the_results": {"notes": ["The relaxed crystal is itself among the listed phases, one from the Materials Project, and the Materials Project or the COD lists a sample in its space group.", "No lower state came from starting with parallel or opposed spins."]}, "run_times": {"relaxation_and_ground_state": ["r²SCAN single point, 9 runs: from 4 s (2 atoms, 128 k-points, spin-polarised) to 9 s (4 atoms, 432 k-points, spin-polarised, light settings) on 4 vCPUs, summing to 53 s.", "r²SCAN relaxation, 2 runs (2 atoms): 9 s (1,372 k-points, 5 steps) and 13 s (2,916 k-points, 4 steps) on 4 vCPUs.", "r²SCAN single point with band energies (2 atoms, 9×9×9 k-mesh, bands at 118 k-points): 16 s on 4 vCPUs (AMD EPYC 7R43).", "Together these used 6.1 vCPU-minutes."]}}